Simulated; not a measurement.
{"formula": "NaCaMnBr5", "space_group": "C2/c", "property": "relaxed structure and formation energy", "method": {"name": "r²SCAN+U+rVV10 (U = 1.7 eV on Mn)", "program": "dft", "known_error": "On oxides and halides with a U in our tests, it missed measured formation enthalpies by 0.03 eV per atom and volumes by 2% on average. Its competing phases and elements may have used any of our builds. Put on one zero, their energies agreed within 0.13 meV per atom in nine of ten, but about one magnetic run in fifty ended in another state."}, "notes": ["A learned potential took the relaxation's first steps, and DFT finished it. No distortion of lower symmetry was looked for, except any that an order of spins or orbitals brings, so the crystal may be unstable against one.", "The hull is built from a list of measured and predicted phases of these elements, in the same method. Most of those were relaxed by a learned potential and then loosely by DFT, which in a few left the potential's cell as it was.", "The energies of the metals with a U, and of O₂, F₂ and Cl₂, each have a shift that is fitted to measured formation enthalpies.", "A label such as Br1 counts that element's sites, in the structure's order.", "The formation energy is relative to bcc Na, fcc Ca, Mn's fitted energy and solid Br₂.", "Our list of phases has no other structure of this formula, so none was compared.", "Its gap is called direct or indirect in the zone of the magnetic cell, which is twice as large as the crystal's primitive cell and folds its bands.", "In our tests on five chlorides and bromides, the gap in r²SCAN with a U was up to 1.5 eV too narrow.", "r²SCAN+U+rVV10 can choose the wrong magnetic order, or give one to a crystal that really has none."], "values": {"formation_energy_eV_per_atom": -1.709, "energy_above_hull_meV_per_atom": 75, "band_gap_eV": 4.33, "gap_is_direct": true, "least_direct_gap_eV": 4.33, "density_g_per_cm3": 3.36, "volume_Å3_per_atom": 31.97, "magnetic_order": "antiferromagnetic", "kind_of_order_is_decided_in_this_method": true, "net_moment_μB_per_formula_unit": 0.0, "dimensions_of_bonding": 3, "is_polar": false, "nearest_neighbours_Å": {"Mn–Br": 2.5, "Ca–Br": 2.83, "Na–Br": 2.98}, "neighbours": {"Na": "5 Br (1 at 2.98, 2 at 3.00 and 2 at 3.17 Å)", "Ca": "6 Br (2 at 2.83, 2 at 2.89 and 2 at 2.93 Å) [CaBr₆ octahedron, angles 81 to 99°]", "Mn": "4 Br (2 at 2.50 and 2 at 2.51 Å) [MnBr₄ tetrahedron, angles 105 to 115°]", "Br1": "2 Ca at 2.83 Å and 1 Na at 2.98 Å", "Br2": "1 Mn at 2.50 Å, 1 Ca at 2.89 Å and 1 Na at 3.00 Å", "Br3": "1 Mn at 2.51 Å, 1 Ca at 2.93 Å and 1 Na at 3.17 Å"}, "shortest_distances_of_other_pairs_Å": {"Na–Mn": 3.98}, "lowest_mixture_of_other_formulas": [{"formula": "CaBr2", "space_group": "R-3m", "share_of_atoms": 0.375, "formation_energy_eV_per_atom": -2.298, "structure_is_from": "Alexandria"}, {"formula": "MnBr2", "space_group": "P-3m1", "share_of_atoms": 0.375, "formation_energy_eV_per_atom": -1.26}, {"formula": "NaBr", "space_group": "Fm-3m", "share_of_atoms": 0.25, "formation_energy_eV_per_atom": -1.8, "structure_is_from": "the Materials Project"}], "energy_above_that_mixture_meV_per_atom": 75}, "structure": {"cell": {"a": 9.115, "b": 12.092, "c": 10.091, "beta": 113.11}, "sites": [["Na", "4e", 0, 0.3515, 0.25], ["Ca", "4a", 0, 0, 0], ["Mn", "4e", 0, 0.6808, 0.25], ["Br", "4e", 0, 0.1054, 0.25], ["Br", "8f", 0.1506, 0.2011, 0.6429], ["Br", "8f", 0.1698, 0.4451, 0.9496]], "relaxed_in": "r²SCAN+U+rVV10 (U = 1.7 eV on Mn)", "before_relaxation": {"source": "a calculated one from the Alexandria database", "space_group": "C2/c", "cell": {"a": 9.384, "b": 12.161, "c": 10.446, "beta": 114}, "sites": [["Na", "4e", 0, 0.3452, 0.25], ["Ca", "4a", 0, 0, 0], ["Mn", "4e", 0, 0.6781, 0.25], ["Br", "4e", 0, 0.1008, 0.25], ["Br", "8f", 0.1399, 0.2054, 0.6412], ["Br", "8f", 0.1689, 0.4511, 0.9377]]}}, "notes_on_the_results": {"notes": ["The lowest orders that were compared lie within 1 meV per magnetic atom of each other, so in this method the crystal would order only below about 10 K, if at all, unless other pairs of spins couple more strongly.", "Through its 5 Br, Na shares edges with 2 Ca and 1 Mn, and corners with 2 Ca and 2 Mn. Through its 6 Br, Ca shares edges with 2 Na, and corners with 2 Na, 2 Ca (Ca–Br–Ca 126°) and 4 Mn. Through its 4 Br, Mn shares an edge with 1 Na, and corners with 2 Na and 4 Ca.", "The CaBr₂ in the mixture lies 7 meV per atom below a measured form, which is in space group Pnnm (COD 4031227).", "Occupations of the d shells' natural orbitals, out of 1 for each spin, with U = 1.7 eV on Mn: Mn, majority 1.00 × 4, 0.99 and minority 0.08, 0.07 × 2, 0.04, 0.03."]}, "run_times": {"relaxation_and_ground_state": ["The learned potential PET-OMat, first guess at the structure, which DFT may not use (16 atoms): 8 s on 4 vCPUs (Intel Xeon).", "r²SCAN+U+rVV10 single point, 16 runs (spin-polarised): from 6 s (16 atoms, 3×3×3 k-mesh, light settings) to 46 s (32 atoms, 48 k-points) on 16 vCPUs (Intel Xeon), summing to 4.8 min.", "r²SCAN+U+rVV10 relaxation (16 atoms, 3×3×3 k-mesh, spin-polarised, 5 steps): 7 s on 16 vCPUs (AMD EPYC).", "r²SCAN+U+rVV10 single point with band energies, 2 runs (32 atoms, 48 k-points, spin-polarised): 61 s (bands at 5 k-points) and 2.5 min (bands at 55 k-points) on 16 vCPUs (Intel Xeon).", "Together these used 2.3 vCPU-hours."]}}